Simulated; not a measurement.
{"formula": "Ta4GaC3", "space_group": "P6_3/mmc", "property": "plasma frequency and Fermi velocity", "method": {"name": "r²SCAN", "program": "The DFT code and BoltzTraP2 26.3.1", "known_error": "In our tests on 28 metals, its plasma frequencies missed the measured ones by 13% in the median and were mostly too high, most of all in the magnets Fe and FeSn, at 1.7 and 2.6 times the measured."}, "notes": ["BoltzTraP2 interpolated the bands from 644 irreducible k-points. The sums over the Fermi surface are at 300 K, without spin–orbit coupling. The plasma frequency is Drude's, unscreened. All electrons are taken to have one mean free path λ, which isn't calculated. Correlations that make electrons heavier are left out."], "structure": {"cell": {"a": 3.137, "c": 23.811}, "sites": [["Ta", "4e", 0, 0, 0.159], ["Ta", "4f", "1/3", "2/3", 0.0561], ["Ga", "2c", "1/3", "2/3", 0.25], ["C", "2a", 0, 0, 0], ["C", "4f", "1/3", "2/3", 0.6092]], "relaxed_in": "r²SCAN", "starting_structure": "a calculated one, made by putting other elements into a structure from the Materials Project or the Crystallography Open Database and relaxing it with the learned potential PET-OMat"}, "values": {"plasma_frequency_eV": 4.03, "rms_fermi_velocity_1e5_m_per_s": 5.17, "resistivity_times_mean_free_path_1e-16_ohm_m2": 17.0, "lowest_plasma_frequency_eV": 3.69, "highest_plasma_frequency_eV": 4.2, "resistivity_times_mean_free_path_along_best_axis_1e-16_ohm_m2": 15.7, "resistivity_times_mean_free_path_along_worst_axis_1e-16_ohm_m2": 20.5}, "ground_state": {"method": "r²SCAN", "program": "dft", "energy_above_hull_meV_per_atom": 0, "magnetic_order": "none"}, "notes_on_the_results": {"notes": ["The plasma frequency is 4.20 eV in the ab plane and 3.69 along c, with a root mean square of 4.03.", "The resistivity times λ is 15.7 × 10⁻¹⁶ Ω m² in the ab plane and 20.5 along c, with a harmonic mean of 17.0."]}, "run_times": {"this_property": ["r²SCAN single point with band energies, 7 runs (16 atoms, 294 k-points): from 9 s (bands at 54 k-points) to 26 s (bands at 644 k-points) on 16 vCPUs (AMD EPYC), summing to 1.9 min.", "BoltzTraP2, band interpolation and Boltzmann transport, 4 runs (16 atoms, 6 bands): from 5 s (54 irreducible k-points) to 9 s (644 irreducible k-points) on 4 vCPUs (Intel Xeon), summing to 27 s.", "Together these used 32 vCPU-minutes."]}}